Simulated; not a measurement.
{"material": "amorphous SiO₂/largely crystalline HfO₂ with an oxide layer of 50% W and 50% Yb, at 10.9×10¹⁴ cations/cm²", "family": "thinner and thicker dipole layers between amorphous silica and largely crystalline hafnia", "design": {"dopant": "Yb", "codopant": "W", "share": 50, "cations": 12}, "added_cations_1e14_per_cm2": {"W": 5.44, "Yb": 5.44}, "method": "Learned potentials made this structure. NEP89 quenched the two films, and PET-MAD relaxed them, and then, with every mass set to 25 u, melted the middle of the stack at 5000 K, held it at 3200 K for 4.5 ps, cooled it to 1400 K in 9 ps and then to 100 K, and relaxed it. r²SCAN in VASP at 420 eV (PAW, Γ point, dipole correction) then relaxed it for up to 12 steps, towards 0.12 eV/Å. Atoms tagged 0 stayed where the potentials put them, and those tagged 2 moved as one body. A threshold shift is the vacuum step of a blank, which is the same stack with a layer of HfO₂, less this stack's. The learned potential is poor for open 4f shells, so it melted Lu in place of Yb, and only the DFT relaxation tells the two apart. There Yb is trivalent, with its 4f electrons held in the core, so their levels are left out of the gap. Our DFT code has no PAW file of Eu, Gd or Yb with 4f in the core, so VASP calculated these cells. The undoped ones are our DFT code's. The blank's layer has as many cations as this one. What HSE06 adds to the blank is taken from a blank with eight. No cell was tested for whether bonds still join the silica to the hafnia.", "check_against_measurements": "At this dose the method failed its check. With La, Al and Y, mean shifts from the blank were 0.37 V off, where predicting no shift gives 0.29, though the three came out in the measured order. From the stack with no layer, which wasn't the check's zero, they were 0.20 V off. The measured values were interpolated or scaled from other doses, and the other elements and quantities are unchecked at this one. No measured shift was compared for W. No measured shift was compared for Yb.", "limits": "There is no silicon channel, gate metal or fixed charge, and the layer was put at the interface by hand. The potentials have no explicit long-range electrostatics. PET-MAD's energies favour large dipoles more than r²SCAN's do, so it probably exaggerates differences between layers. The slab's free faces can set its gap. The melt's height is fixed by an assumed volume for each oxide, which the added thickness mostly repeats.", "note": "This is one small glass. Its step scatters from glass to glass by 0.6 to 1.2 V, depending on the layer, so only the mean of many is a prediction. A state's shares are of its weight inside VASP's PAW spheres, and another division would give other shares.", "zero_of_the_shifts": "The blank only adds HfO₂ to HfO₂, which should shift nothing, yet its vacuum step lies 0.41 ± 0.05 V from that of the stack with no layer, for an unknown cause. So the zero of these shifts is unsure by about that much, and those from the blank were mostly more negative than the measured ones. This layer's mean shift is negative from the blank and positive from the stack with no layer, so the calculation doesn't show which way it moves a threshold.", "threshold_shift_of_all_cells_V": {"mean": -0.281, "standard_error": 0.092, "cells": 128, "mean_from_the_stack_with_no_layer": 0.129}, "r2SCAN": {"vacuum_step_hafnia_less_silica_eV": 0.103, "slab_gap_eV": 2.138, "highest_filled_state_shares": {"Si": 0.0, "O": 0.95, "Hf": 0.05, "W": 0.0, "Yb": 0.0}, "lowest_empty_state_shares": {"Si": 0.02, "O": 0.19, "Hf": 0.04, "W": 0.73, "Yb": 0.03}, "threshold_shift_V": -1.556, "largest_force_left_eV_per_angstrom": 0.113, "dopants": {"W": {"effective_coordination_number": 4.28, "oxygen_bond_angstrom": 1.819, "share_of_its_oxygens_on_Si": 0.27, "share_of_its_oxygens_on_Hf": 0.27}, "Yb": {"effective_coordination_number": 5.66, "oxygen_bond_angstrom": 2.214, "share_of_its_oxygens_on_Si": 0.26, "share_of_its_oxygens_on_Hf": 0.44}}, "Si_O_Si_bridges": 42, "oxygens_on_one_Si": 12, "O_O_bonds": 0}, "structure_from_the_learned_potentials": {"cell_angstrom": [10.5, 10.5, 32.0], "elements": "Si O O O O Si O Si O O O O O O O O Si O O O O Si Si O Si Si Si Si O O O O O O O O O Si O O O Si Si O O O Si O Si Si Si Si O O Si O O O O O O O Si Si O O Si Si O Si O O O O O O O Hf O O O O O O Hf Hf Hf Hf Hf Hf Hf O O Hf Hf Hf Hf Hf Hf Hf Hf Hf Hf O O O O O Hf O O O Hf O O Hf O O O O O O O O O O O O O Hf O O Hf O O O O O Hf O O O O O O O W O O O O O Yb O O O O W Yb O Yb O O W O O W W O O Yb O O O O O Yb O W O O Yb O", "tags": "000001100110010111111111100010001000000110111110011101001001010011111110221112121112121112222121111112212212211121221112221222122211222211122112111111111111111111111111111111111111111", "positions_angstrom": [[9.438, 1.567, 7.584], [3.667, 6.087, 7.744], [10.252, 8.343, 5.964], [7.912, 2.169, 7.737], [0.241, 3.894, 8.865], [10.404, 7.65, 12.438], [2.097, 1.512, 15.718], [0.986, 3.529, 7.492], [6.335, 0.138, 7.499], [4.238, 3.599, 10.479], [3.626, 0.35, 12.232], [3.45, 8.221, 9.267], [4.907, 9.695, 5.607], [1.604, 1.892, 11.163], [9.073, 8.654, 8.463], [2.71, 2.57, 13.397], [2.062, 6.139, 13.66], [8.817, 0.721, 13.453], [1.432, 5.55, 10.374], [6.146, 0.131, 13.287], [1.466, 7.358, 12.753], [6.085, 7.521, 11.018], [10.087, 10.476, 12.846], [9.504, 6.382, 12.94], [10.46, 5.121, 9.884], [6.342, 1.71, 7.854], [2.511, 9.424, 8.677], [1.383, 8.343, 6.167], [9.933, 8.942, 13.276], [2.467, 2.821, 7.614], [5.47, 8.047, 7.547], [5.261, 2.635, 7.038], [1.07, 4.833, 13.191], [9.355, 0.16, 6.804], [1.267, 4.969, 6.818], [10.402, 2.577, 6.728], [9.43, 6.233, 9.204], [3.481, 10.419, 6.019], [10.253, 1.352, 8.978], [1.75, 10.267, 9.803], [5.357, 6.692, 9.824], [2.72, 5.62, 6.497], [3.206, 2.591, 15.051], [9.799, 4.4, 11.242], [6.022, 1.938, 9.455], [5.379, 8.97, 11.367], [2.303, 1.226, 12.561], [7.583, 8.795, 6.218], [6.082, 9.27, 6.683], [7.304, 1.274, 13.306], [4.878, 9.85, 12.625], [9.028, 7.693, 9.757], [2.229, 6.995, 5.733], [10.062, 0.236, 11.249], [9.071, 9.065, 6.875], [2.196, 9.582, 5.448], [9.845, 3.014, 16.327], [1.453, 8.596, 7.773], [3.56, 4.339, 5.831], [7.603, 7.799, 10.528], [3.37, 10.364, 7.659], [10.171, 7.999, 10.875], [4.518, 7.212, 8.556], [3.714, 2.834, 6.518], [6.95, 4.445, 10.191], [9.144, 3.796, 13.77], [5.196, 5.517, 13.249], [9.933, 4.817, 12.807], [1.09, 0.453, 13.308], [0.626, 0.844, 10.214], [7.119, 2.12, 11.959], [3.457, 1.497, 5.588], [0.179, 9.836, 24.525], [3.683, 2.062, 24.733], [7.337, 5.822, 20.452], [8.906, 3.316, 22.828], [7.22, 3.154, 17.074], [7.182, 0.59, 26.114], [7.345, 0.366, 20.283], [7.178, 9.836, 24.527], [5.921, 8.52, 18.649], [5.934, 5.591, 18.081], [1.903, 3.466, 22.932], [5.43, 6.997, 26.545], [7.143, 4.563, 22.295], [3.681, 0.588, 26.112], [9.088, 1.957, 21.053], [6.985, 9.93, 22.37], [10.005, 6.669, 18.122], [1.93, 8.427, 25.01], [8.931, 3.18, 25.029], [8.929, 4.554, 26.498], [1.932, 1.74, 26.549], [8.866, 7.309, 21.19], [5.43, 8.427, 25.009], [0.051, 9.868, 22.483], [1.903, 7.193, 20.261], [6.607, 6.55, 16.422], [3.833, 9.68, 22.33], [3.722, 4.498, 22.439], [7.222, 4.339, 18.993], [7.18, 5.846, 26.124], [3.68, 5.847, 26.123], [8.961, 4.778, 18.409], [8.93, 6.996, 26.544], [5.429, 9.801, 26.476], [1.922, 9.094, 22.923], [1.928, 4.554, 26.498], [5.431, 3.179, 25.03], [2.461, 9.033, 15.692], [4.621, 1.906, 15.087], [5.184, 5.744, 21.873], [0.18, 5.846, 26.122], [0.194, 8.582, 20.958], [3.678, 4.587, 24.544], [0.181, 0.59, 26.112], [0.356, 0.748, 21.112], [5.471, 3.483, 22.956], [8.726, 0.562, 22.494], [0.179, 4.588, 24.543], [5.43, 4.555, 26.498], [7.181, 4.589, 24.543], [3.924, 3.391, 20.703], [0.18, 2.065, 24.734], [8.933, 9.799, 26.477], [1.929, 6.996, 26.543], [3.155, 0.644, 20.794], [3.68, 7.31, 24.728], [0.179, 7.31, 24.726], [8.93, 8.426, 25.01], [7.315, 0.043, 17.526], [8.968, 8.748, 19.075], [1.932, 3.179, 25.029], [8.931, 1.739, 26.551], [7.18, 7.31, 24.726], [7.182, 2.064, 24.735], [8.315, 7.176, 17.142], [7.251, 2.088, 14.748], [0.265, 4.609, 22.331], [5.433, 1.739, 26.552], [1.931, 9.802, 26.478], [8.974, 5.814, 22.485], [8.927, 8.542, 22.862], [3.676, 9.835, 24.524], [6.311, 8.442, 15.521], [5.532, 5.76, 14.784], [8.361, 3.468, 15.55], [1.939, 5.788, 21.814], [5.414, 8.559, 22.94], [4.334, 7.284, 16.668], [0.109, 10.259, 16.835], [5.371, 0.48, 22.205], [0.109, 3.38, 18.51], [2.134, 6.462, 15.171], [4.275, 8.879, 13.796], [10.43, 3.522, 20.707], [4.557, 10.204, 16.618], [1.818, 10.434, 16.589], [5.21, 6.974, 20.106], [7.114, 8.423, 20.901], [2.495, 4.15, 11.447], [2.131, 2.642, 18.772], [7.361, 3.223, 20.688], [4.549, 8.734, 15.654], [1.046, 7.985, 18.494], [3.082, 3.934, 15.847], [5.987, 3.234, 10.864], [7.331, 9.567, 19.012], [4.902, 1.833, 18.57], [3.491, 5.602, 12.934], [2.806, 5.651, 17.014], [5.588, 4.078, 12.627], [9.571, 1.561, 19.073], [3.546, 8.296, 20.829], [5.956, 6.656, 12.365], [0.822, 5.298, 17.559], [0.249, 10.121, 19.24], [2.313, 0.038, 18.288], [3.506, 1.994, 19.693], [7.993, 5.188, 15.63], [10.302, 6.293, 20.104], [5.909, 1.474, 16.659], [3.26, 6.211, 19.195]]}, "structure_after_r2SCAN": {"cell_angstrom": [10.5, 10.5, 32.0], "elements": "Si O O O O Si O Si O O O O O O O O Si O O O O Si Si O Si Si Si Si O O O O O O O O O Si O O O Si Si O O O Si O Si Si Si Si O O Si O O O O O O O Si Si O O Si Si O Si O O O O O O O Hf O O O O O O Hf Hf Hf Hf Hf Hf Hf O O Hf Hf Hf Hf Hf Hf Hf Hf Hf Hf O O O O O Hf O O O Hf O O Hf O O O O O O O O O O O O O Hf O O Hf O O O O O Hf O O O O O O O W O O O O O Yb O O O O W Yb O Yb O O W O O W W O O Yb O O O O O Yb O W O O Yb O", "tags": "000001100110010111111111100010001000000110111110011101001001010011111110221112121112121112222121111112212212211121221112221222122211222211122112111111111111111111111111111111111111111", "positions_angstrom": [[9.438, 1.567, 7.584], [3.667, 6.087, 7.744], [10.252, 8.343, 5.964], [7.912, 2.169, 7.737], [0.241, 3.894, 8.865], [10.423, 7.7, 12.423], [2.055, 1.65, 15.612], [0.986, 3.529, 7.492], [6.335, 0.138, 7.499], [4.241, 3.66, 10.435], [3.671, 0.447, 12.14], [3.45, 8.221, 9.267], [4.907, 9.695, 5.607], [1.617, 1.93, 11.092], [9.073, 8.654, 8.463], [2.71, 2.659, 13.286], [2.087, 6.198, 13.607], [8.838, 0.78, 13.421], [1.455, 5.588, 10.298], [6.177, 0.166, 13.198], [1.49, 7.402, 12.682], [6.087, 7.571, 10.987], [10.111, 10.525, 12.835], [9.529, 6.433, 12.926], [10.474, 5.14, 9.866], [6.342, 1.71, 7.854], [2.511, 9.424, 8.677], [1.383, 8.343, 6.167], [9.966, 8.992, 13.265], [2.467, 2.821, 7.614], [5.47, 8.047, 7.547], [5.261, 2.635, 7.038], [1.092, 4.889, 13.158], [9.355, 0.16, 6.804], [1.267, 4.969, 6.818], [10.402, 2.577, 6.728], [9.43, 6.233, 9.204], [3.481, 10.419, 6.019], [10.253, 1.352, 8.978], [1.753, 10.27, 9.794], [5.366, 6.702, 9.812], [2.72, 5.62, 6.497], [3.2, 2.674, 14.939], [9.841, 4.437, 11.23], [6.007, 1.938, 9.446], [5.398, 9.037, 11.271], [2.332, 1.285, 12.488], [7.583, 8.795, 6.218], [6.082, 9.27, 6.683], [7.32, 1.318, 13.261], [4.893, 9.908, 12.542], [9.033, 7.696, 9.754], [2.229, 6.995, 5.733], [10.076, 0.267, 11.237], [9.071, 9.065, 6.875], [2.196, 9.582, 5.448], [9.798, 3.118, 16.26], [1.453, 8.596, 7.773], [3.56, 4.339, 5.831], [7.609, 7.809, 10.504], [3.37, 10.364, 7.659], [10.17, 8.034, 10.859], [4.518, 7.212, 8.556], [3.714, 2.834, 6.518], [6.974, 4.469, 10.106], [9.132, 3.849, 13.719], [5.19, 5.586, 13.209], [9.953, 4.866, 12.795], [1.128, 0.511, 13.253], [0.64, 0.859, 10.201], [7.144, 2.18, 11.915], [3.457, 1.497, 5.588], [0.063, 9.956, 24.348], [3.568, 2.183, 24.556], [7.256, 5.954, 20.307], [8.799, 3.422, 22.665], [7.136, 3.253, 16.989], [7.066, 0.71, 25.937], [7.239, 0.491, 20.122], [7.062, 9.956, 24.35], [5.912, 8.558, 18.448], [5.874, 5.707, 17.95], [1.798, 3.583, 22.766], [5.314, 7.117, 26.368], [7.034, 4.665, 22.145], [3.566, 0.709, 25.936], [8.987, 2.06, 20.908], [6.877, 10.046, 22.206], [9.994, 6.762, 17.975], [1.814, 8.548, 24.833], [8.815, 3.301, 24.852], [8.813, 4.675, 26.322], [1.816, 1.86, 26.372], [8.778, 7.416, 21.039], [5.315, 8.547, 24.832], [-0.052, 9.968, 22.324], [1.834, 7.305, 20.142], [6.577, 6.704, 16.342], [3.728, 9.771, 22.183], [3.616, 4.615, 22.289], [7.18, 4.492, 18.877], [7.064, 5.967, 25.947], [3.564, 5.967, 25.947], [8.91, 4.903, 18.27], [8.814, 7.116, 26.368], [5.313, 9.921, 26.3], [1.812, 9.172, 22.753], [1.812, 4.675, 26.321], [5.316, 3.299, 24.853], [2.392, 9.136, 15.503], [4.589, 1.935, 14.933], [5.087, 5.828, 21.687], [0.064, 5.966, 25.946], [0.118, 8.706, 20.795], [3.563, 4.707, 24.368], [0.066, 0.71, 25.936], [0.251, 0.87, 20.984], [5.364, 3.608, 22.79], [8.615, 0.664, 22.324], [0.064, 4.708, 24.366], [5.314, 4.675, 26.321], [7.065, 4.709, 24.366], [3.785, 3.458, 20.587], [0.065, 2.185, 24.557], [8.818, 9.92, 26.301], [1.813, 7.116, 26.366], [3.021, 0.691, 20.651], [3.565, 7.431, 24.551], [0.064, 7.43, 24.549], [8.815, 8.546, 24.833], [7.252, 0.15, 17.35], [8.927, 8.899, 18.907], [1.817, 3.299, 24.853], [8.816, 1.859, 26.374], [7.064, 7.43, 24.55], [7.067, 2.185, 24.558], [8.301, 7.292, 17.002], [7.213, 2.151, 14.678], [0.164, 4.713, 22.186], [5.318, 1.86, 26.375], [1.816, 9.922, 26.301], [8.885, 5.925, 22.317], [8.827, 8.651, 22.692], [3.56, 9.955, 24.348], [6.233, 8.542, 15.396], [5.472, 5.866, 14.744], [8.292, 3.567, 15.492], [1.828, 5.896, 21.668], [5.315, 8.67, 22.76], [4.255, 7.401, 16.635], [0.051, 10.37, 16.67], [5.256, 0.575, 22.022], [0.038, 3.488, 18.403], [2.171, 6.543, 15.111], [4.239, 8.937, 13.666], [10.323, 3.63, 20.567], [4.455, 10.309, 16.511], [1.773, 10.539, 16.446], [5.126, 7.087, 19.945], [7.048, 8.553, 20.726], [2.5, 4.198, 11.405], [2.043, 2.716, 18.606], [7.276, 3.349, 20.533], [4.456, 8.813, 15.558], [1.007, 8.084, 18.361], [3.126, 4.032, 15.714], [5.996, 3.281, 10.831], [7.276, 9.678, 18.855], [4.811, 1.907, 18.439], [3.501, 5.649, 12.863], [2.818, 5.706, 16.957], [5.62, 4.156, 12.578], [9.499, 1.663, 18.933], [3.468, 8.393, 20.675], [5.953, 6.731, 12.34], [0.809, 5.383, 17.447], [0.195, 10.245, 19.113], [2.247, 0.125, 18.164], [3.403, 2.057, 19.564], [7.925, 5.3, 15.526], [10.218, 6.422, 19.949], [5.837, 1.56, 16.568], [3.193, 6.291, 19.105]]}, "run_times": ["melt and quench of 2 cells with the learned potential PET-MAD, 64 runs (183 atoms): 2,363 to 5,221 s each on 4 vCPUs (AMD EPYC, Intel Xeon).", "r²SCAN relaxation in VASP, 128 runs (183 atoms): 1,918 to 6,652 s each on 16 vCPUs (AMD EPYC, Intel Xeon).", "HSE06 single point in VASP, 4 runs (183 atoms): 1,917 to 3,871 s each on 16 vCPUs (AMD EPYC)."]}